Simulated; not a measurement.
{"formula": "CuInTeS", "space_group": "Cc", "property": "band gap under pressure", "method": {"name": "r²SCAN+rVV10, from cells of slightly less and more volume with the shape and atoms relaxed, at 0 K", "program": "dft", "known_error": "In our tests of r²SCAN on nine mostly stiff crystals without moments, the gap's dE/d ln V was on average 1.0 eV from the measured one and its dE/dP 7 meV per GPa, though a soft crystal's error per GPa can be many times that."}, "notes": ["The slopes leave out spin–orbit coupling, which can change them.", "The remaining notes are on the crystal's structure and ground state.", "r²SCAN+rVV10 puts Cu's and Ag's filled d levels too high, so such a compound's gap is typically 0.6 to 1.1 eV too narrow, and can close."], "values": {"gap_slope_with_pressure_meV_per_GPa": 52.7, "gap_slope_with_log_volume_eV": -3.32, "least_direct_gap_slope_with_log_volume_eV": -3.32, "hydrostatic_bulk_modulus_GPa": 62.9}, "structure": {"cell": {"a": 8.259, "b": 8.261, "c": 7.165, "beta": 125.06}, "sites": [["Cu", "4a", 0, 0.0969, 0], ["In", "4a", 0.0433, 0.3608, 0.5004], ["Te", "4a", 0.379, 0.1437, 0.2488], ["S", "4a", 0.4136, 0.3882, 0.7514]], "relaxed_in": "r²SCAN+rVV10", "starting_structure": "a calculated one from the Open Quantum Materials Database"}, "ground_state": {"method": "r²SCAN+rVV10", "program": "dft", "energy_above_hull_meV_per_atom": 23, "band_gap_eV": 0.47, "band_gap_with_spin_orbit_eV": 0.4, "magnetic_order": "none"}, "notes_on_the_results": {"notes": ["With 2% less and more volume (steps of 0.02 in ln V), and the shape and atoms relaxed, the pressure changes by +1.32 and −1.20 GPa, which is a bulk modulus of 62.9 GPa. Each 1% of volume changes a by 0.35%, b by 0.35% and c by 0.32%, and the angles too.", "The r²SCAN+rVV10 gap changes by +68 meV when squeezed and by −65 meV when stretched, so dE/d ln V is −3.32 eV and dE/dP is 52.7 meV per GPa.", "The gap stays direct, so the least direct gap has nearly the same slope."]}, "run_times": {"this_property": ["r²SCAN+rVV10 relaxation in a fixed cell, 7 runs (8 atoms, 200 k-points): from 11 s (1 step) to 22 s (5 steps) on 16 vCPUs (AMD EPYC), summing to 2.1 min.", "r²SCAN+rVV10 single point with band energies, 3 runs (8 atoms, 128 k-points, bands at 59 k-points): 10 to 14 s each on 16 vCPUs (AMD EPYC), summing to 34 s.", "Together these used 43 vCPU-minutes."]}}